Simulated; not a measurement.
{"step": "CoH(PF3)4* → Co(PF3)4* + H*", "face": "Co(0001)", "about": "Part of a network of reactions for the thermal atomic layer deposition of Co on itself. The slab was cut from the crystal at rev-vdW-DF2's lattice (a = 2.478, c = 4.003 Å), and is 6.0 Å thick, with its lowest 50% of atoms held. It's a magnet in rev-vdW-DF2, with up to 1.7 μB on an atom, and the learned potentials that proposed its structures take no spin. In rev-vdW-DF2's tests of this slab with Cl, CO and an adatom, a finer k-mesh than the energies' moved an energy of adsorption by up to 0.02 eV (1.2%), a wider cell (where the site was the same) by 0.01 eV (0.7%), and more held layers by 0.02 eV (0.9%), where the percentages are of those energies' mean size. r²SCAN+rVV10 makes the clean slab a stronger magnet than rev-vdW-DF2 does (1.80 μB an atom against 1.67), and can stand apart on it: counted from CH₄ and H₂, it puts a C atom 0.67 eV higher, against at most 0.13 on the pure metals without spin.", "method": "Plane-wave PAW DFT in our DFT code. rev-vdW-DF2 made the structures and vibrations, from starts that learned potentials proposed, and r²SCAN+rVV10, optB88-vdW and RPBE are single points on those structures. optB88-vdW is close kin to rev-vdW-DF2, so their agreement shows little, and RPBE has no dispersion, so it binds large fragments too weakly. A star marks what is adsorbed. Each fragment is alone in its cell on a clean face, where a film that grows is crowded and rough. Energies are electronic, with no zero-point energy unless they say so. The slab is Co100, with its lowest 50 atoms held, in a cell of 1.33 nm² by 27.5 Å, with a dipole correction. Its k-mesh is 2×2 shifted for structures and 2×2 shifted for energies, which are extrapolated from a Gaussian smearing of 0.2 eV. Each energy had a search for lower electronic states. rev-vdW-DF2's also tested for a magnet, and the other methods have spin only where it found one. Wavenumbers are with the slab held still, so by the reduced mass the stretch of a bond to one of its atoms is too low, by up to about half where that atom is much the lighter. Reactants and products are each at their lowest found, and apart, from runs that aren't among those timed here. For a metal complex that any cycle doses, a whole silane, H2, O2, O3 and N2O, that is only among the forms in which it lands from the gas. Free molecules and solids were relaxed in rev-vdW-DF2 too, in cells and meshes of their own, and each method has one cutoff for them and the slab. Atoms count as bonded within 1.22 times the sum of their covalent radii plus 0.1 Å, and hollows of different stacking aren't told apart.", "search": "The learned potential PET-MAD began 18 scans and 40 guesses with the bonds half made, and refined the lowest, which it also tried at 24 other places. Another learned potential climbed from 32 copies of the lowest tops. DFT tried 2 of the lowest paths, and a lower one may exist. Moves between sites and conformers are taken to be faster than the step. One calculator jumped between all these structures, which is the likely cause of any warning on its trajectory's energy.", "known_errors": ["Against 15 barriers of small molecules on Ru, Rh, Ir and NiAl, derived from measurements (three are those of functionals that match molecular beams, one of them RPBE), the mean absolute error was 0.41 eV (46% of the mean size) in rev-vdW-DF2, 0.50 (55%) in r²SCAN+rVV10, 0.35 (39%) in optB88-vdW and 0.16 (18%) in RPBE. On average rev-vdW-DF2 put the 7 from the gas 0.56 eV (77%) too low, the 5 splittings on the surface 0.29 eV (31%) too low and the 3 recombinations 0.28 eV (22%) too high. In rev-vdW-DF2, 29 differences between them of over 0.2 eV (0.87 on average) were 58% off, and 86% had the right sign. So rev-vdW-DF2 missed our pass mark (0.2 eV and 25%, with differences under 50% off and 85% right in sign). RPBE met it. Trends between faces are barely tested. No measured case had a halogen, a precursor or a large ligand, or was on Mo or a silicide.", "In all 26 whole reactions that were checked against tabulated enthalpies (of metal halides, carbonyls and RuO₄), all four methods put the way from the gaseous precursor to the film too far uphill, by a mean 1.6 to 1.9 eV a molecule (47% to 57% of the mean size). Their spread doesn't show this error, and how it's shared among the steps is unknown.", "A random 162 steps were searched again on PET-MAD alone, about three times as hard and from another seed. In rev-vdW-DF2 its top was over 0.1 eV lower (about 14% of a typical barrier) in 24, and that much higher in 11. Only 10 of the lower ones were converged saddles that lead to the products, and those were at most 0.5 eV lower.", "As a test of the program alone, VASP made r²SCAN+rVV10 single points on the same structures for 1099 steps of smaller fragments without spin. Its barriers differed from our DFT code's by a mean 0.004 eV (0.6% of their mean size), and by at most 0.03."], "outcome": "The top is a saddle that was converged on DFT's forces, with a negative curvature along its mode. DFT relaxations from its two sides gave the structures before and after it. Those could stop at 0.05 eV/Å, so either may be a shelf and no true minimum.", "top_above_the_reactants_eV": {"rev-vdW-DF2": 0.32, "r²SCAN+rVV10": 0.26, "optB88-vdW": 0.31, "RPBE": 0.99, "range": "0.73 eV, 155% of their mean size (0.06 eV without RPBE)"}, "top_above_the_free_molecule_eV": {"rev-vdW-DF2": -0.24, "r²SCAN+rVV10": -0.5, "optB88-vdW": -0.47, "RPBE": 1.34, "range": "1.84 eV, 289% of their mean size (0.26 eV without RPBE)", "signs": "differ, but only by RPBE's"}, "reaction_energy_eV": {"rev-vdW-DF2": -0.72, "r²SCAN+rVV10": -1.08, "optB88-vdW": -0.59, "RPBE": 0.84, "range": "1.92 eV, 238% of their mean size (0.49 eV without RPBE)", "signs": "differ, but only by RPBE's"}, "rates": {"about": "By transition-state theory, at kT/h over the highest in free energy of the top and the two sides, with no tunnelling, diffusion or count of equivalent paths. Where two fragments meet, a constant is per site, and is to be multiplied by both coverages. The adsorbate's atoms vibrate harmonically on a rigid slab, with imaginary modes and those under 50 cm⁻¹ raised to that, which understates the entropy of what is loosely bound.", "°C": [200, 300, 400], "forward": {"rev-vdW-DF2_zero_point_change_to_the_top_eV": -0.15, "rev-vdW-DF2_prefactor_over_the_top_at_300_°C_per_s": "3.3e+12", "log10_rate_constant_per_s": {"rev-vdW-DF2": [10.6, 11.0, 11.3], "r²SCAN+rVV10": [11.2, 11.5, 11.8], "optB88-vdW": [10.7, 11.1, 11.4], "RPBE": [3.1, 4.6, 5.7], "range": [8.1, 6.9, 6.1], "range_without_RPBE": [0.6, 0.5, 0.5]}}, "backward": {"rev-vdW-DF2_zero_point_change_to_the_top_eV": -0.08, "rev-vdW-DF2_prefactor_over_the_top_at_300_°C_per_s": "1.3e+14", "log10_rate_constant_per_s": {"rev-vdW-DF2": [3.9, 5.7, 7.0], "r²SCAN+rVV10": [0.7, 3.1, 4.8], "optB88-vdW": [5.4, 7.0, 8.1], "RPBE": [13.0, 13.1, 13.1], "range": [12.3, 10.0, 8.3], "range_without_RPBE": [4.7, 3.9, 3.3]}}, "from_the_gas": {"about": "Of an ideal gas that is trapped at every collision, and then either leaves or takes this step, on 15 sites a nm².", "collisions_per_site_and_s_at_10_Pa": [4000.0, 3600.0, 3300.0], "log10_chance_per_collision": {"rev-vdW-DF2": [-1.7, -2.1, -2.3], "r²SCAN+rVV10": [0.0, -0.2, -0.5], "optB88-vdW": [-0.1, -0.3, -0.7], "RPBE": [-18.9, -16.5, -14.8], "range": [18.9, 16.3, 14.3], "range_without_RPBE": [1.7, 1.9, 1.8]}}}, "in_rev-vdW-DF2": {"apart": {"CoH(PF3)4*": "no bond to the slab", "Co(PF3)4*": "Co to 2 Co; P to 1 Co (×2)", "H*": "H to 3 Co"}, "along_the_path": {"before": {"eV_against_the_top_on_the_structures_mesh": -0.3, "parting_Co1–H18_Å": 1.51, "bonded": "no bond to the slab"}, "top": {"eV_against_the_top_on_the_structures_mesh": 0.0, "parting_Co1–H18_Å": 1.84, "bonded": "no bond to the slab"}, "after": {"eV_against_the_top_on_the_structures_mesh": -0.25, "parting_Co1–H18_Å": 2.9, "bonded": "H to 3 Co"}}, "at_the_top": {"bonds_to_the_slab_Å": "none, and the nearest contact is 2.07 Å", "own_bonds_Å": {"Co1–P3": 2.09, "F2–P3": 1.59, "P3–F4": 1.59, "P3–F5": 1.59, "Co1–P7": 2.11, "F6–P7": 1.57, "P7–F8": 1.57, "P7–F9": 1.57, "Co1–P11": 2.08, "F10–P11": 1.59, "P11–F12": 1.59, "P11–F13": 1.59, "Co1–P15": 2.09, "F14–P15": 1.59, "P15–F16": 1.59, "P15–F17": 1.59, "Co1–H18": 1.84}, "bader_charge_e": -0.46, "bader_charges_e": {"Co1": 0.04, "F2": -0.82, "P3": 2.3, "F4": -0.82, "F5": -0.79, "F6": -0.78, "P7": 2.42, "F8": -0.78, "F9": -0.78, "F10": -0.81, "P11": 2.31, "F12": -0.82, "F13": -0.79, "F14": -0.81, "P15": 2.3, "F16": -0.79, "F17": -0.82}, "work_function_eV": {"clean": 5.22, "with_it": 5.07}, "moment_of_the_cell_μB": {"clean": 165.6, "with_it": 165.44}, "largest_move_of_a_slab_atom_Å": 0.08, "wavenumbers_cm-1": "571i 13 14 26 39 41 54 56 58 58 59 61 84 93 101 101 161 174 176 198 204 205 207 214 214 310 322 325 333 334 355 361 362 375 381 382 482 482 484 497 518 560 755 756 776 787 789 794 796 797 805 856 856 869", "structure_Å": "Co1 0.00 0.00 3.52; F2 -0.08 3.10 2.67; P3 0.73 1.95 3.42; F4 2.18 2.31 2.87; F5 0.88 2.73 4.79; F6 -0.43 -1.30 6.40; P7 0.01 0.00 5.63; F8 1.36 0.28 6.39; F9 -0.90 1.04 6.40; F10 0.83 -3.05 2.89; P11 1.29 -1.63 3.42; F12 2.69 -1.55 2.66; F13 1.90 -2.15 4.80; F14 -3.06 0.80 2.91; P15 -2.06 -0.31 3.43; F16 -2.80 -0.57 4.81; F17 -2.70 -1.55 2.67; H18 0.01 -0.01 1.68"}}, "notes": ["CoH(PF3)4* is taken as it lands from the gas, with no full bond from its Co to the slab. A form with one may be much lower, and may be the one in which it lands on another face.", "Whatever has over nine atoms other than H is in a wider cell than the rest. Each energy is taken against its own cell's clean slab.", "In RPBE the reactant lies above the free molecule at this structure, so that method's rates here mean little."], "doubts": ["Some of these results are doubtful; see the notes after them."], "notes_on_the_results": {"doubts": ["On PET-MAD the molecule broke as it landed in 23 of 112 tries, so it probably also has a faster way to split than this one."]}, "run_times": ["a search for a fragment's poses with the learned potential PET-MAD (118 atoms): 2,666 s on 16 vCPUs (Intel Xeon).", "a search for a step's saddles with the learned potential PET-MAD (118 atoms): 4,657 s on 16 vCPUs (Intel Xeon).", "rev-vdW-DF2 search for a saddle and its ends in our DFT code, with the learned potential PET-MAD choosing the steps, 2 runs (118 atoms): 3,814 to 4,164 s each on 16 vCPUs (Intel Xeon).", "rev-vdW-DF2 relaxation of a slab in our DFT code (100 atoms): 225 s on 16 vCPUs (AMD EPYC).", "rev-vdW-DF2 single point on a slab in our DFT code, with a search for lower electronic states, 3 runs (100 to 118 atoms): 280 to 846 s each on 16 vCPUs (AMD EPYC, Intel Xeon).", "r²SCAN+rVV10 single point on a slab in our DFT code, with a search for lower electronic states, 2 runs (100 to 118 atoms): 720 to 1,018 s each on 16 vCPUs (AMD EPYC).", "optB88-vdW single point on a slab in our DFT code, with a search for lower electronic states, 2 runs (100 to 118 atoms): 644 to 1,545 s each on 16 vCPUs (Intel Xeon).", "RPBE single point on a slab in our DFT code, with a search for lower electronic states, 2 runs (100 to 118 atoms): 252 to 408 s each on 16 vCPUs (AMD EPYC, Intel Xeon).", "searches for saddles and their ends with a learned potential, and not DFT (118 atoms): 28 s on one shared H100.", "rev-vdW-DF2 force constants of an adsorbate by finite differences in our DFT code, 3 runs (118 atoms): 3,259 to 5,307 s each on 16 vCPUs (Intel Xeon)."]}